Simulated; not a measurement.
{"formula": "LiPbRhF6", "space_group": "P-31c", "property": "band gap", "method": {"name": "HSE06, without phonons or spin–orbit coupling, but for the values that name the coupling", "program": "dft", "known_error": "In our tests on 13 compounds of Ru, Rh or Os without moments, to which it gave under 2.3 eV, HSE06's gap was always wider than the measured one, by 0.35 eV on average."}, "notes": ["If this gap lies between the filled and the empty d levels of Rh, excitations within that shell can absorb light far below it.", "HSE06's band edges were sought on its k-mesh, at points where the ground state's bands lie at or near their edges, and where its own levels pointed to a narrower gap. So a place that symmetry doesn't fix is usually taken from those bands, and is only rough.", "The change that spin–orbit coupling makes to the gap is from HSE06 made self-consistent with it.", "In our tests on five halides of Tl or Pb, HSE06's gap with the coupling was 0.4 to 1.0 eV narrower than the measured one.", "Coordinates of k are in the reciprocal axes of the conventional cell."], "structure": {"cell": {"a": 5.24, "c": 10.681}, "sites": [["Li", "2c", "1/3", "2/3", 0.25], ["Pb", "2b", 0, 0, 0], ["Rh", "2d", "2/3", "1/3", 0.25], ["F", "12i", 0.0077, 0.3653, 0.6464]], "relaxed_in": "r²SCAN", "starting_structure": "a calculated one from the Alexandria database"}, "values": {"band_gap_eV": 3.99, "gap_type": "indirect", "valence_top_at": "near k = (0.66, −0.33, 0.37)", "conduction_bottom_at": "near k = (0.25, 0.25, 0.33)", "least_direct_gap_eV": 4.07, "least_direct_gap_at": "near k = (0.59, −0.28, 0.43)", "band_gap_with_spin_orbit_eV": 3.87, "least_direct_gap_with_spin_orbit_eV": 3.94}, "ground_state": {"method": "r²SCAN", "program": "dft", "energy_above_hull_meV_per_atom": 9, "band_gap_eV": 2.31, "band_gap_with_spin_orbit_eV": 2.22, "magnetic_order": "none"}, "notes_on_the_results": {"notes": ["At their nearest, the two edges' k-points lie 0.26 Å⁻¹ apart."]}, "run_times": {"this_property": ["HSE06 single point with band energies, 2 runs (18 atoms): 27 s (32 k-points, bands at 3 k-points) and 47 s (48 k-points, bands at 5 k-points) on 16 vCPUs (Intel Xeon).", "HSE06+SOC single point with band energies (18 atoms, 32 k-points, bands at 3 k-points): 2.6 min on 32 vCPUs (Intel Xeon).", "Together these used 1.7 vCPU-hours."]}}